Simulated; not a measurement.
{"film": "amorphous InGaZnO₄", "defect": "one H in an oxygen vacancy", "method": "Plane-wave PAW DFT in VASP 6.6.1, with the potentials In_d, Ga_d_GW, Zn, O and H, at 450 eV, in a periodic amorphous cell of about 72 metal atoms, made self-consistent at the one k-point (¼, ¼, ¼). Each run begins with a rough one in PBEsol, which in a charged cell gives a BRMIX warning, as it starts from neutral atoms. Every run is a single point at a structure that r²SCAN relaxed in our DFT code, in a cell that a learned potential had quenched. A defect's structure is a minimum from a search about one site. It needn't be the lowest there, nor its charge the stable one. The cell has one defect for about 100 O, and a uniform background cancels any charge. Its O are matched to the perfect film's by the least movement, which also names any vacant site, and a distance from the defect is from the nearest of that site and its H. r²SCAN and LAK are meta-GGAs, and HSE06 is a screened hybrid. A shift is a core electron's binding energy, as XPS sees it, less its element's mean in the perfect cell. An initial-state shift has no hole, and is that of the depth of r²SCAN's 1s level, for the metals too. A shift with the hole comes from the cost in total energy of taking an electron from one atom's O 1s, In 3d, Ga 2p or Zn 2p shell and out of the cell, while the valence electrons relax, without spin, and the atoms and the other core electrons are held. That cost less the 1s level's depth is set against its mean over eight O, or two atoms of that metal, drawn at random from the perfect cell, and the difference is added to the initial-state shift. A defect's cell is aligned with the perfect one on the levels of the half of the atoms that lie furthest from the defect. The atoms described are any hydroxyl's O, the nearest metal to any H on metal and, where electrons are trapped, the nearby metal or pair of metals whose spheres gain most s electrons in r²SCAN. Beside an H, those must also match the metals that hold the electrons in our DFT code. If that leaves no O or no metal, the most changed one is added, which is that within 4 Å whose 1s level the defect moves most, up or down. In, Ga and Zn count as bonded to O within 2.65, 2.35 and 2.5 Å, and to H within 2.45, 2.2 and 2.25, and H to O within 1.3.", "film's_making": "The film is modelled by 8 cubic, periodic and stoichiometric cells of 168 atoms, with no surface and no hydrogen of their own. A learned potential cooled each from a melt, at 10 K/ps from 1,900 to 700 K, at no pressure. r²SCAN relaxed the cells to zero pressure, though a cube keeps a shear stress of about 1 GPa, and aged them: it put a vacancy (neutral, and +2) or a proton at each O, or a hydride beside each metal atom, relaxed, undid that and relaxed again, and kept any form that was over 0.04 eV lower with no O–O or metal–metal bond. A wider search can still find lower ones. A sputtered or ALD film isn't made so, and its structure may differ.", "known_errors": "An initial-state shift can have the wrong sign beside a defect: in our first 450 or so defects, r²SCAN's hole added 0.4 to 1.0 eV at a hydroxyl, and took 0.3 to 1.0 eV from a metal with trapped electrons, 0.2 ± 0.1 from a hydride's metal and 0.1 ± 0.2 from an O beside a vacancy. Beside a charged defect that was alone, with no free carriers, the shifts would be roughly 0.2 eV higher for each positive charge and lower for each negative one, which can be 100% of them, and that isn't added. The few drawn atoms leave the zero of the shifts with a hole unsure by about 0.04 eV, or 8% of a shift of 0.5 eV. In five defects' cells, a cutoff of 600 eV or four k-points moved r²SCAN's shifts by at most 0.01 eV, or 2% of their mean size. Between gases, such shifts were within about 5% of those of PySCF with all electrons, though each metal had only two or three gases. No larger cell was tried, and no second code has repeated a film.", "lab_check": "Against hydroxyls' measured O 1s shifts in eight crystalline hydroxides and oxyhydroxides, r²SCAN's were 14% (0.16 eV) off on average, mostly too small, which passes our bar of 25%. LAK's and HSE06's were 12% off. In amorphous InGaZnO₄, ZnGa₂O₄ and ZnAl₂O₄, seven separations of O 1s from a metal's line, less the same in that metal's own oxide, were 92% (0.23 eV) off in r²SCAN, which misses that bar, though the sources themselves scatter by 0.1 to 0.3 eV. The shifts of metal–metal bonds in GaSe and InSe had the right sign and were 33% too small, but are too few for a test. No shift at a vacancy or a hydride was checked.", "series": "XPS shifts: single H atoms in oxygen vacancies in amorphous InGaZnO₄", "cell": {"name": "cell 3, site 99", "atoms_with_no_defect": "In24 Ga24 Zn24 O96", "side_Å": 12.92, "film's_density_g/cm³": 5.84}, "charge": "+1", "hydrogen_is": "H on metal", "metals_about_the_vacant_site_in_the_perfect_film": "InZn2", "atoms_within_4_Å_of_the_defect_or_described_below,_by_their_numbers_in_this_cell,_xyz_in_Å": "the vacant site: -0.16 -0.14 0.43; H 167: 0.00 0.00 0.00; Zn 53: -1.17 -0.52 -1.20; In 2: 1.08 1.59 0.60; Zn 65: -0.03 -0.28 2.76; O 85: 0.63 -1.95 2.03; O 138: -1.73 1.36 -1.57; O 76: -0.82 2.40 1.15; O 159: 1.70 0.73 2.39; Ga 36: 0.48 -2.91 0.48; O 75: -0.29 -1.50 -2.55; Ga 34: -2.32 1.90 0.10; Zn 57: 2.03 -1.00 -2.05; O 140: 1.81 -2.43 -0.70; O 97: -1.85 0.39 3.05; O 153: 1.24 0.63 -2.84; O 74: 2.81 1.45 -0.55; O 82: -2.90 -1.39 -0.93; Zn 54: -0.27 1.97 -2.76; O 111: -1.29 -3.33 0.07; O 105: -3.64 0.83 0.75; Ga 38: -2.97 -2.70 0.33; In 10: 2.51 -1.55 2.76; Zn 69: -1.33 2.29 3.15; Ga 29: -3.55 -0.05 2.36; O 106: -3.31 -1.93 2.00", "atoms": [{"line": "O 1s of atom 159", "is": "the most changed O within 4 Å", "neighbours_(and_how_many_O_each_metal_has)": "Zn at 2.04 Å (4 O), In at 2.08 Å (4 O), In at 2.29 Å (6 O), In at 2.45 Å (5 O)", "from_the_defect_Å": 2.83, "in_the_perfect_film": "In at 2.08 Å (5 O), In at 2.21 Å (6 O), Zn at 2.27 Å (5 O), In at 2.33 Å (5 O)", "moved_from_there_Å": 0.15, "initial-state_shift_in_r²SCAN_eV": 0.08, "of_which_the_change_from_the_perfect_film_eV": 0.4, "shift_with_the_hole_eV": {"r²SCAN": -0.24, "LAK": -0.22, "HSE06": -0.23}}, {"line": "Zn 2p of atom 53", "is": "the nearest metal to an H on metal", "neighbours": "O at 1.89, 1.95 and 1.99 Å; H at 1.75 Å; nearest metal Ga at 2.97 Å", "from_the_defect_Å": 1.75, "in_the_perfect_film": "O at 1.91, 1.93, 1.96 and 2.03 Å; nearest metal Ga at 2.92 Å", "moved_from_there_Å": 0.08, "initial-state_shift_in_r²SCAN_eV": 0.56, "of_which_the_change_from_the_perfect_film_eV": 0.97, "shift_with_the_hole_eV": {"r²SCAN": 0.22, "LAK": 0.23, "HSE06": 0.23}}], "other_atoms_within_4_Å": {"columns": "the atom (and its neighbours), its distance from the defect in Å, its initial-state shift in r²SCAN, and the change in that from the perfect film, in eV", "rows": ["In 2 (4 O and 1 H, was 5 O) 2.01 0.60 0.48", "Zn 65 (4 O, was 5 O) 2.33 0.43 0.46", "O 85 (InGaZn) 2.54 0.34 0.37", "O 138 (InGaZn2) 2.70 0.40 0.18", "O 76 (In2GaZn) 2.71 0.60 0.20", "Ga 36 (4 O) 2.85 0.12 0.11", "O 75 (InGaZn2) 2.97 -0.12 0.11", "Ga 34 (4 O) 2.98 0.21 0.07", "Zn 57 (5 O) 3.06 0.08 0.04", "O 140 (InGaZn) 3.11 0.07 0.05", "O 97 (InGaZn2) 3.16 0.79 0.26", "O 153 (In2Zn2) 3.17 -0.29 0.00", "O 74 (In4) 3.21 0.07 0.07", "O 82 (Ga2Zn) 3.30 0.11 0.16", "Zn 54 (4 O) 3.40 0.18 0.07", "O 111 (InGa2) 3.41 0.23 0.06", "O 105 (Ga2Zn) 3.63 0.22 0.10", "Ga 38 (4 O) 3.81 0.43 0.05", "In 10 (5 O) 3.82 0.35 0.28", "Zn 69 (4 O) 3.83 0.15 0.09", "Ga 29 (4 O) 3.90 0.50 0.11", "O 106 (Ga3) 3.95 0.91 0.01"]}, "initial-state_shifts_in_r²SCAN_of_the_cell's_95_O": {"mean_change_from_the_perfect_film_of_the_13_within_4_Å_eV": 0.15, "greatest_eV": {"here": 1.01, "at_the_same_sites_in_the_perfect_film": 1.0}, "number_over_+0.8_eV": {"here": 3, "at_the_same_sites_in_the_perfect_film": 2}}, "rough_addition_to_the_shifts_beside_the_defect_if_it_were_alone,_with_no_background_or_free_carriers,_as_a_point_charge_in_the_film's_calculated_static_permittivity_eV": 0.2, "mean_seconds_for_one_hole_on_16_vCPUs,_with_the_last_two_starting_from_r²SCAN's_orbitals": {"the start in PBEsol": 274, "r²SCAN": 436, "LAK": 490, "HSE06": 2712}, "run_times": ["r²SCAN ground state, with core levels and field gradients, in VASP, 2 runs (168 atoms): 440 to 1,020 s each on 16 vCPUs (AMD EPYC).", "single points with a core hole in r²SCAN, then LAK, then HSE06, in VASP, 2 runs (168 atoms): 2,969 to 4,857 s each on 16 vCPUs (AMD EPYC, Intel Xeon).", "LAK ground state, with core levels and field gradients, in VASP (168 atoms): 715 s on 16 vCPUs (AMD EPYC).", "HSE06 ground state, with core levels and field gradients, in VASP (168 atoms): 4,127 s on 16 vCPUs (AMD EPYC)."]}